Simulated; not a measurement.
{"formula": "CaNiAs", "space_group": "I4_1md", "property": "electric field gradients and quadrupole couplings", "method": {"name": "r²SCAN", "program": "our DFT code", "known_error": "In our tests on 74 crystals, 83 quadrupole couplings of various elements lay typically 10% from the measured ones, and within 25% four times in five, though small ones can be far off."}, "notes": ["The gradients are for atoms at rest. Vzz is the tensor's principal value of largest size. A coupling is the size of eQVzz/h, for the isotope's tabulated quadrupole moment Q (Stone, IAEA, INDC(NDS)-0833, 2021).", "The gradient at Ni is less sure than the known error says. In our repeats of gradients over 0.3 × 10²¹ V/m² that passed our other checks, our DFT code's and VASP's sizes differed by over a quarter at 17 of 48 sites of Ni and 12 of 44 of Ir, against 4% of all others."], "caution": "Some of these results are doubtful; see the notes after them.", "values": {"sites": {"Ca": {"Vzz_1e21_V_per_m2": 0.16, "asymmetry": 0.75, "isotope": "43Ca", "quadrupole_coupling_size_MHz": 0.157, "highest_NQR_line_MHz": 0.032}, "Ni": {"Vzz_1e21_V_per_m2": 2.42, "asymmetry": 0.19, "isotope": "61Ni", "quadrupole_coupling_size_MHz": 9.49, "highest_NQR_line_MHz": 4.77}, "As": {"Vzz_1e21_V_per_m2": 1.61, "asymmetry": 0.64, "Vzz_axis": "at right angles to c", "isotope": "75As", "quadrupole_coupling_size_MHz": 12.1, "highest_NQR_line_MHz": 6.44}}}, "structure": {"cell": {"a": 4.063, "c": 13.806}, "sites": [["Ca", "4a", 0, 0, 0], ["Ni", "4a", 0, 0, 0.4149], ["As", "4a", 0, 0, 0.5826]], "relaxed_in": "r²SCAN", "starting_structure": "a calculated one from the Open Quantum Materials Database"}, "ground_state": {"method": "r²SCAN", "program": "our DFT code", "energy_above_hull_meV_per_atom": 6, "magnetic_order": "none"}, "notes_on_the_results": {"notes": ["By Löwdin's projections, As's p orbital along the axis of Vzz holds 1.39 electrons, and the two across it 1.35 each on average. These counts move charge from anions to cations, so they compare only between sites with like neighbours, and to about 0.03 electron. In our tests an imbalance of under 0.2 electron followed the gradient poorly.", "At Ca and Ni, a coarser mesh of k-points may change the gradient by up to a quarter, or by 0.04 × 10²¹ V/m² where it is small.", "The remaining notes are on the crystal's structure and ground state.", "The crystal lies 6 meV per atom above another structure of this formula, one from our own calculations in space group P6_3/mmc."]}, "run_times": {"this_property": ["Our DFT code, r²SCAN single point with electric field gradients (6 atoms, 3,456 k-points): 15 s on 16 vCPUs (AMD EPYC).", "Our DFT code, r²SCAN single point with electric field gradients (6 atoms, 1,728 k-points): 47 s on 4 vCPUs (Intel Xeon).", "Our DFT code, r²SCAN single point (6 atoms, 800 k-points): 44 s on 4 vCPUs (Intel Xeon).", "Together these used 10 vCPU-minutes."]}}